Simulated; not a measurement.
{"formula": "Li4MnTiO6", "space_group": "C2", "property": "refractive index and optical absorption", "method": {"name": "r²SCAN+U by independent particles, moved to HSE06's gap, without excitons, local fields, phonons or spin–orbit coupling", "program": "dft", "known_error": "We have no test on magnets, and in our tests on 54 other crystals with direct gaps over 1.2 eV, it missed the refractive index measured below the gap by 3% on average."}, "notes": ["In a magnet one shift for all transitions is crude, and those within an ion's own shell, which colour many such crystals, are missing.", "The onsets share the error of HSE06's gap. In our tests on 44 magnetic insulators of 3d metals, HSE06 missed the measured gap, mostly an edge of absorption, by 0.7 eV on average, and was usually too wide.", "Coordinates of k are in the reciprocal axes of the conventional cell.", "The remaining notes are on the crystal's structure and ground state.", "In our tests on oxides, the gap in r²SCAN with a U missed measured ones by 0.5 eV on average, and was about as often too wide as too narrow.", "r²SCAN+U can choose the wrong magnetic order, or give one to a crystal that really has none."], "caution": "The crystal's structure or ground state is in some doubt; see the notes after the results.", "structure": {"cell": {"a": 4.992, "b": 8.638, "c": 5.04, "beta": 109.43}, "sites": [["Li", "2a", 0, 0, 0], ["Li", "2a", 0, 0.321, 0], ["Li", "2a", 0, 0.6464, 0], ["Li", "2b", 0, 0.1584, 0.5], ["Mn", "2b", 0, 0.4907, 0.5], ["Ti", "2b", 0, 0.825, 0.5], ["O", "4c", 0.2193, 0.6544, 0.7297], ["O", "4c", 0.2405, 0.4815, 0.2749], ["O", "4c", 0.2483, 0.3387, 0.7261]], "relaxed_in": "r²SCAN+U (U = 1.7 eV on Mn and 1.4 eV on Ti)", "starting_structure": "a calculated one from the Open Quantum Materials Database"}, "values": {"refractive_index_at_long_wavelengths": 2.12, "electronic_permittivity": 4.48, "refractive_index_at_589_nm": 2.19, "refractive_index_at_589_nm_by_polarisation": {"perpendicular to the ab plane": 2.09, "along b": 2.23, "along a": 2.24}, "birefringence_at_long_wavelengths": 0.132, "birefringence_at_589_nm": 0.154, "abbe_number": 21, "onset_of_direct_absorption_at_1_per_μm_eV": 4.33, "onset_above_band_gap_eV": 0.25, "onset_of_direct_absorption_at_10_per_μm_eV": 4.44, "direct_absorption_at_589_nm_per_μm": 0, "efficiency_of_an_ideal_solar_cell_0.5_μm_thick_by_direct_absorption_percent": 0.0}, "ground_state": {"method": "r²SCAN+U", "program": "dft", "energy_above_hull_meV_per_atom": 6, "magnetic_order": "ferromagnetic", "kind_of_order_is_decided_in_this_method": false}, "notes_on_the_results": {"notes": ["Every transition is moved up by 1.22 eV, which makes the least direct gap 4.29 eV, as in HSE06. The band gap in HSE06 is 4.07 eV, and without phonons nothing is absorbed between the two.", "The transition across r²SCAN+U's least direct gap, at a point near k = (0.26, 1, −0.27), is weak: its Kane energy 2|p|²/m is 0.12 eV, as a mean over polarisations. The first transition at that point whose mean Kane energy is 1 eV or more lies 1.92 eV higher.", "The polarisations' onsets lie close together: their spread, from where one reaches 1 per μm to where all do, is 0.05 eV.", "Up to 11 eV, the mean ε₂, smoothed by 0.1 eV, has peaks of 4.3 at 4.7 eV, 6.4 at 5.9 eV and 7.1 at 8.5 eV.", "The remaining notes are on the crystal's structure and ground state.", "The magnetic order is undecided, since the lowest states are too close to rank with confidence.", "The gap depends on the order: in r²SCAN+U and on the same k-points, another state, with opposed spins and no net moment, has a gap that is 0.23 eV wider."]}, "run_times": {"this_property": ["HSE06 single point with band energies (12 atoms, 84 k-points, bands at 10 k-points, spin-polarised): 63 s on 16 vCPUs (Intel Xeon).", "r²SCAN+U single point with independent-particle optics (12 atoms, 8×8×8 k-mesh, 77 bands, k·p interpolation between the k-points, spin-polarised): 88 s on 16 vCPUs (Intel Xeon).", "r²SCAN+U single point with independent-particle optics (12 atoms, 8×8×8 k-mesh, 1 k-point for the optics, 27 empty bands, spin-polarised): 69 s on 16 vCPUs (Intel Xeon).", "Together these used 59 vCPU-minutes."]}}